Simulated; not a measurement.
{"formula": "Co3Sb(PO4)4", "space_group": "Pm", "property": "electric field gradients and quadrupole couplings", "method": {"name": "r²SCAN+U (U = 2.3 eV on Co)", "program": "dft", "known_error": "In our tests on 74 crystals, none a known magnet or with a U, 83 quadrupole couplings lay typically 10% from the measured ones, but small ones can be far off, and in four salts with nearly degenerate d orbitals Fe's Mössbauer splittings were mostly 1.6 to 3 times too large."}, "notes": ["The gradients are for atoms at rest. Vzz is the tensor's principal value of largest size. A coupling is the size of eQVzz/h, for the isotope's tabulated quadrupole moment Q (Stone, IAEA, INDC(NDS)-0833, 2021). A site's number counts its element's sites in the structure's order.", "Spin–orbit coupling is left out, which can move the gradients at and beside Sb. In our tests it moved some heavy elements' by next to nothing, and Bi's in Bi₂Se₃ by over half.", "The remaining notes are on the crystal's structure and ground state.", "In our tests on oxides, the gap in r²SCAN with a U missed measured ones by 0.5 eV on average, and was about as often too wide as too narrow.", "r²SCAN+U can choose the wrong magnetic order, or give one to a crystal that really has none."], "caution": "Some of these results are doubtful; see the notes after them.", "values": {"sites": {"Co1": {"Vzz_1e21_V_per_m2": 14.2, "asymmetry": 0.81, "isotope": "59Co", "quadrupole_coupling_size_MHz": 144, "highest_NQR_line_MHz": 28.6}, "Co2": {"Vzz_1e21_V_per_m2": 10.4, "asymmetry": 0.32, "isotope": "59Co", "quadrupole_coupling_size_MHz": 106, "highest_NQR_line_MHz": 22.4}, "Co3": {"Vzz_1e21_V_per_m2": 9.64, "asymmetry": 0.45, "isotope": "59Co", "quadrupole_coupling_size_MHz": 97.9, "highest_NQR_line_MHz": 20.5}, "Sb": {"Vzz_1e21_V_per_m2": 11.9, "asymmetry": 0.64, "Vzz_axis": "at 89° to its shortest bond (to O)", "isotope": "121Sb", "quadrupole_coupling_size_MHz": 156, "highest_NQR_line_MHz": 43.9}, "P1": {"Vzz_1e21_V_per_m2": -1.71, "asymmetry": 0.05}, "P2": {"Vzz_1e21_V_per_m2": -6.02, "asymmetry": 0.48}, "P3": {"Vzz_1e21_V_per_m2": 4.98, "asymmetry": 0.37}, "P4": {"Vzz_1e21_V_per_m2": -5.91, "asymmetry": 0.13}, "O1": {"Vzz_1e21_V_per_m2": 9.37, "asymmetry": 0.15, "isotope": "17O", "quadrupole_coupling_size_MHz": 5.8, "highest_NQR_line_MHz": 1.73}, "O2": {"Vzz_1e21_V_per_m2": 9.18, "asymmetry": 0.28, "isotope": "17O", "quadrupole_coupling_size_MHz": 5.68, "highest_NQR_line_MHz": 1.68}, "O3": {"Vzz_1e21_V_per_m2": 9.54, "asymmetry": 0.18, "isotope": "17O", "quadrupole_coupling_size_MHz": 5.91, "highest_NQR_line_MHz": 1.76}, "O4": {"Vzz_1e21_V_per_m2": 9.56, "asymmetry": 0.21, "isotope": "17O", "quadrupole_coupling_size_MHz": 5.92, "highest_NQR_line_MHz": 1.76}, "O5": {"Vzz_1e21_V_per_m2": 13.6, "asymmetry": 0.63, "isotope": "17O", "quadrupole_coupling_size_MHz": 8.4, "highest_NQR_line_MHz": 2.36}, "O6": {"Vzz_1e21_V_per_m2": 9.07, "asymmetry": 0.02, "isotope": "17O", "quadrupole_coupling_size_MHz": 5.61, "highest_NQR_line_MHz": 1.68}, "O7": {"Vzz_1e21_V_per_m2": 14.5, "asymmetry": 0.24, "isotope": "17O", "quadrupole_coupling_size_MHz": 8.95, "highest_NQR_line_MHz": 2.65}, "O8": {"Vzz_1e21_V_per_m2": 8.35, "asymmetry": 0.6, "isotope": "17O", "quadrupole_coupling_size_MHz": 5.17, "highest_NQR_line_MHz": 1.46}, "O9": {"Vzz_1e21_V_per_m2": -9.92, "asymmetry": 0.8, "isotope": "17O", "quadrupole_coupling_size_MHz": 6.14, "highest_NQR_line_MHz": 1.68}, "O10": {"Vzz_1e21_V_per_m2": 8.65, "asymmetry": 0.7, "isotope": "17O", "quadrupole_coupling_size_MHz": 5.36, "highest_NQR_line_MHz": 1.49}, "O11": {"Vzz_1e21_V_per_m2": -7.49, "asymmetry": 0.96, "isotope": "17O", "quadrupole_coupling_size_MHz": 4.63, "highest_NQR_line_MHz": 1.23}, "O12": {"Vzz_1e21_V_per_m2": 12.3, "asymmetry": 0.84, "isotope": "17O", "quadrupole_coupling_size_MHz": 7.64, "highest_NQR_line_MHz": 2.07}}}, "structure": {"cell": {"a": 4.833, "b": 5.827, "c": 9.785, "beta": 89.81}, "sites": [["Co", "1a", 0, 0, 0], ["Co", "1a", 0.363, 0, 0.4857], ["Co", "1b", 0.5182, 0.5, 0.03], ["Sb", "1b", 0.8784, 0.5, 0.5523], ["P", "1a", 0.5626, 0, 0.171], ["P", "1a", 0.8409, 0, 0.6874], ["P", "1b", 0.0597, 0.5, 0.8595], ["P", "1b", 0.3063, 0.5, 0.3576], ["O", "1a", 0.1424, 0, 0.655], ["O", "1a", 0.2509, 0, 0.1418], ["O", "1a", 0.5991, 0, 0.325], ["O", "1a", 0.7644, 0, 0.835], ["O", "1b", 0.1434, 0.5, 0.699], ["O", "1b", 0.2812, 0.5, 0.2085], ["O", "1b", 0.6141, 0.5, 0.4016], ["O", "1b", 0.7493, 0.5, 0.8599], ["O", "2c", 0.1449, 0.3005, 0.4353], ["O", "2c", 0.1982, 0.2901, 0.9246], ["O", "2c", 0.7111, 0.2053, 0.1008], ["O", "2c", 0.6901, 0.2091, 0.6089]], "relaxed_in": "r²SCAN+U (U = 2.3 eV on Co)", "starting_structure": "a calculated one from the Materials Project"}, "ground_state": {"method": "r²SCAN+U", "program": "dft", "energy_above_hull_meV_per_atom": 78, "magnetic_order": "antiferromagnetic", "kind_of_order_is_decided_in_this_method": false}, "notes_on_the_results": {"notes": ["By Löwdin's projections, Sb's p orbital along the axis of Vzz holds 0.53 electrons, and the two across it 0.56 each on average. These counts move charge from anions to cations, so they compare only between sites with like neighbours, and to about 0.03 electron. In our tests an imbalance of under 0.2 electron followed the gradient poorly.", "The gradients are those of the magnetic state, whose order, uneven filling of the orbitals or slight distortion can give a site a gradient or an asymmetry that the structure's symmetry forbids. Where it makes a site's atoms differ, the largest is given. Vzz runs from −7.49 to +7.42 at O11. An NQR line leaves out the hyperfine field of that order, which would split it.", "Where the asymmetry is near 1, Vzz's sign and axis say little.", "The remaining notes are on the crystal's structure and ground state.", "The electrons with a U may settle in several states, and this is the lowest that a search found in this cell."]}, "run_times": {"this_property": ["r²SCAN+U single point with electric field gradients (48 atoms, 64 k-points, spin-polarised): 4.7 min on 16 vCPUs (AMD EPYC).", "r²SCAN+U single point (48 atoms, 64 k-points, spin-polarised): 5.2 min on 16 vCPUs (AMD EPYC).", "Together these used 2.6 vCPU-hours."]}}